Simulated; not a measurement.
{"formula": "Ni2Cu3Zn3", "space_group": "Pmmm", "property": "orbital make-up of the electronic states", "method": {"name": "r²SCAN, with Löwdin's projections of the states", "program": "our DFT code", "known_error": "In our tests on 61 crystals, our DFT code and VASP agreed within 0.05 eV on a centre and 1 point on a share nine times in ten, but another choice of orbitals often changes a share by 10 to 60% of itself, and typically moves a centre by 0.1 eV, or by 0.3 for an early metal's d and 0.7 for a metal's p."}, "notes": ["Our DFT code projects the states on free atoms' orbitals, made orthogonal by Löwdin's method, and our own script averages over energy, so counts and shares are approximate.", "A shell's centre is the mean energy of the middle 80% of its filled states, over all its element's atoms, and its marks are the means around their 10% and 90% points. Its count includes its share of the bonds, so a formally empty shell has one too.", "In our tests against measurement (in arXiv:1505.05245 and arXiv:2007.11150), r²SCAN put the d states of Zn and Cd 1.6 to 3.2 eV too high.", "Energies are from the Fermi level, and states are counted down to −12 eV, or −17 for Zn 3d. A shell may have gaps between its marks, so its centre is a mean and needn't be a level. Weight in a distant band can pull a mark far out, and the centre too.", "Densities of states are of both spins, and are converged to about 5%, except beside narrow peaks and in dips. Those at the Fermi level are averaged over about 0.1 eV, so beside a steep edge they take in its tail."], "caution": "Some of these results are doubtful; see the notes after them.", "structure": {"cell": {"a": 3.636, "b": 3.69, "c": 7.003}, "sites": [["Ni", "2q", 0, 0, 0.2507], ["Cu", "1e", 0, 0.5, 0], ["Cu", "2t", 0.5, 0.5, 0.2469], ["Zn", "1b", 0.5, 0, 0], ["Zn", "1d", 0.5, 0, 0.5], ["Zn", "1g", 0, 0.5, 0.5]], "relaxed_in": "r²SCAN", "starting_structure": "a calculated one from the Alexandria database"}, "values": {"filled_shells": {"Ni 3d": {"electrons_per_atom": 9.1, "centre_eV": -1.77, "lower_mark_eV": -3.6, "upper_mark_eV": -1.0}, "Cu 3d": {"electrons_per_atom": 9.8, "centre_eV": -3.36, "lower_mark_eV": -4.5, "upper_mark_eV": -2.0}, "Zn 3d": {"electrons_per_atom": 10.0, "centre_eV": -7.71, "lower_mark_eV": -8.3, "upper_mark_eV": -7.0}}, "states_at_the_fermi_level_per_eV_per_atom": 0.4, "mean_states_per_eV_per_atom_in_ranges_from_the_fermi_level": {"−1.5 to 0 eV": 0.81, "−0.3 to 0 eV": 0.34, "0 to 0.3 eV": 0.4, "0 to 1.5 eV": 0.32}, "shares_at_the_fermi_level_percent": {"Ni 3d": 41, "Cu 3d": 10, "Zn 3d": 1, "the rest": 49}, "states_at_the_fermi_level_per_eV_per_atom_of_its_element": {"Ni 3d": 0.65, "Cu 3d": 0.1, "Zn 3d": 0.01}}, "ground_state": {"method": "r²SCAN", "program": "our DFT code", "energy_above_hull_meV_per_atom": 23, "magnetic_order": "none"}, "notes_on_the_results": {"notes": ["Within 1.5 eV of the Fermi level the density of states, per eV and atom and averaged over about 0.1 eV, is highest (2.50) at the lower end of that range. Within 1.5 eV of the Fermi level it is lowest (0.24) at the upper end of that range.", "The rest of the states lies in shells that aren't named, such as most elements' outer s, or in no orbital, as between the atoms. At the Fermi level it is so large that the named shells are a poor description. Most metals' empty p shells aren't projected on, so their neighbours' counts and shares take in part of that weight."]}, "run_times": {"this_property": ["Our DFT code, r²SCAN single point with density of states (8 atoms, 500 k-points, 3,240-point k-mesh for the density of states): 25 s on 16 vCPUs (AMD EPYC)."]}}